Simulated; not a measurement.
{"formula": "CdSnAsP", "space_group": "I2_12_12_1", "property": "lattice thermal conductivity", "of": {"temperature_K": 300}, "method": {"name": "the phonons' Boltzmann equation with three-phonon, four-phonon and isotope scattering, and wave-like tunnelling between branches, on forces from r²SCAN+rVV10", "program": "The DFT code, phono3py 4.13 and FourPhonon 1.3, with our own scripts for the force constants", "known_error": "In our test of r²SCAN near 300 K on 44 crystals that are bonded in three dimensions, it lay typically 13% above single crystals' measured values and 50% above polycrystals', and one in ten was off by a factor of 2."}, "notes": ["As and P are ordered here on sites with like surroundings, over which a real sample may mix them at random. The conductivity is the ordered model's. Scattering by disorder is left out, so the disordered alloy's may be several times lower, above all where it mixes unlike masses.", "The conductivity is a mean over directions, for the perfect lattice as it is at 0 K, whether or not that survives to this temperature.", "The force constants were fitted to the forces in 178 randomly displaced supercells, with Born charges found by perturbation theory with r²SCAN.", "The strongest bonds set the cubic forces' share, which says little of a loosely held atom.", "The carriers' medians are weighted by the heat that each mode carries, and that of the free path needn't be the product of the other two. These medians follow whichever modes still carry the heat, so more scattering can raise them.", "Branches are counted from the lowest at each wavevector.", "The phonons' mesh has 1,210 wavevectors, and a listed mode's share of the heat is that of all its equivalent wavevectors together. The modes nearest Γ also stand for the longer waves that the mesh misses, so their shares, and those of the lowest frequencies, depend on the mesh. The four-phonon rates are sampled at random, so the lifetime and share of a mode that is scattered mostly that way can be far off.", "Tunnelling between branches is in the conductivity, and is left out of the shares of the heat and of the medians.", "The grains' walls are taken to scatter every phonon. The values by axis within one grain have the bulk crystal's tunnelling.", "Wavevectors q are in the reciprocal axes of the conventional cell.", "The values leave out spin–orbit coupling."], "caution": "The crystal's structure or ground state is in some doubt; see the notes after the results.", "structure": {"cell": {"a": 5.967, "b": 6.04, "c": 11.78}, "sites": [["Cd", "4c", 0, 0.25, 0.1157], ["Sn", "4c", 0, 0.25, 0.6237], ["As", "4a", 0.2479, 0, 0.25], ["P", "4b", 0.25, 0.5122, 0]], "relaxed_in": "r²SCAN+rVV10", "starting_structure": "a calculated one, made by putting other elements into a structure from the Materials Project or the Crystallography Open Database and relaxing it with the learned potential PET-OMat"}, "values": {"conductivity_W_per_m_K": 11, "conductivity_by_axis_W_per_m_K": {"a": 10, "b": 11, "c": 10}, "isotopically_pure_conductivity_W_per_m_K": 11, "conductivity_in_100_nm_grains_W_per_m_K": 3.6, "conductivity_by_axis_within_one_100_nm_grain_W_per_m_K": {"a": 3.5, "b": 3.9, "c": 3.4}, "frequency_below_which_heat_is_carried_in_100_nm_grains_cm-1": {"50%": 45, "90%": 111}, "percent_of_heat_by_the_lowest_three_branches_in_100_nm_grains": 58, "lattice_thermal_diffusivity_mm2_per_s": 7.3, "isochoric_heat_capacity_MJ_per_m3_K": 1.45, "heat_carriers": {"median_free_path_nm": 310, "median_speed_km_per_s": 2.2, "median_lifetime_ps": 140, "percent_of_heat_capacity_that_carries_half_the_heat": 0.52}, "frequency_below_which_heat_is_carried_cm-1": {"50%": 31, "90%": 72}, "percent_of_heat_by_frequency_cm-1": {"0 to 20": 18, "20 to 40": 53, "40 to 60": 14, "60 to 80": 6, "80 to 100": 3, "100 to 120": 3, "over 120": 2}, "percent_of_heat_by_branch": {"1": 30, "2": 29, "3": 24, "4": 1, "5": 2, "6": 2, "7 to 24": 11}, "modes_that_carry_the_most_heat": [{"branch": 3, "at": "q = (1/11, 1/11, 0)", "equivalent_wavevectors": 4, "frequency_cm-1": 31, "speed_km_per_s": 4.2, "lifetime_ps": 220, "percent_of_heat": 3.7}, {"branch": 3, "at": "q = (0, 0, 1/5)", "equivalent_wavevectors": 2, "frequency_cm-1": 23, "speed_km_per_s": 4.0, "lifetime_ps": 350, "percent_of_heat": 3.5}, {"branch": 3, "at": "q = (1/11, 0, 0)", "equivalent_wavevectors": 2, "frequency_cm-1": 20, "speed_km_per_s": 3.9, "lifetime_ps": 360, "percent_of_heat": 3.0}, {"branch": 3, "at": "q = (0, 1/11, 0)", "equivalent_wavevectors": 2, "frequency_cm-1": 21, "speed_km_per_s": 4.1, "lifetime_ps": 340, "percent_of_heat": 3.0}, {"branch": 3, "at": "q = (1/11, 0, 1/5)", "equivalent_wavevectors": 4, "frequency_cm-1": 33, "speed_km_per_s": 4.1, "lifetime_ps": 160, "percent_of_heat": 2.7}, {"branch": 3, "at": "q = (0, 1/11, 1/5)", "equivalent_wavevectors": 4, "frequency_cm-1": 33, "speed_km_per_s": 4.2, "lifetime_ps": 150, "percent_of_heat": 2.6}, {"branch": 3, "at": "q = (1/11, 1/11, 1/5)", "equivalent_wavevectors": 8, "frequency_cm-1": 42, "speed_km_per_s": 4.1, "lifetime_ps": 72, "percent_of_heat": 2.1}, {"branch": 1, "at": "q = (1/11, 0, 0)", "equivalent_wavevectors": 2, "frequency_cm-1": 12, "speed_km_per_s": 2.4, "lifetime_ps": 560, "percent_of_heat": 1.8}], "heat_capacity_weighted_anharmonic_linewidth_percent_of_frequency": 1.0, "cubic_forces_at_classical_thermal_displacements_percent_of_harmonic": 19, "four_phonon_percent_of_heat_carrying_phonons_scattering": 20, "tunnelling_percent_of_conductivity": 1}, "ground_state": {"method": "r²SCAN+rVV10", "program": "dft", "energy_above_hull_meV_per_atom": 4, "magnetic_order": "none"}, "notes_on_the_results": {"notes": ["The conductivity would be 29% higher without four-phonon scattering, and 1% lower in the relaxation-time approximation.", "Our own correction for the longest sound waves, which phono3py's mesh samples poorly, gives 16% of the conductivity.", "By the fitted force constants, the lowest optical mode at Γ is 48 cm⁻¹, with 64% of its kinetic energy on Cd, 16% on Sn and 14% on As; and the lowest mode of the waves that double the cell, at the zone-boundary point q = (0, 0, 1), is 40 cm⁻¹, with 71% of its kinetic energy on Cd and 26% on As.", "A separate calculation of its harmonic spectrum, by frozen waves, found no imaginary mode at its own wavevectors.", "The remaining notes are on the crystal's structure and ground state.", "In r²SCAN+rVV10, a gap as narrow as this crystal's is often half the real one, or less."]}, "run_times": {"this_property": ["Drawing of randomly displaced supercells: 1 s on 4 vCPUs (Intel Xeon).", "r²SCAN+rVV10 single point, 182 runs: from 11 s (32 atoms, 16 k-points) to 70 s (40 atoms, 60 k-points) on 16 vCPUs (AMD EPYC), summing to 77 min.", "r²SCAN DFPT permittivity and Born charges with their ground state (8 atoms, 200 k-points, further k-points of its own for the field's response): 2.2 min on 16 vCPUs (AMD EPYC).", "phono3py and FourPhonon, phonon Boltzmann transport with three-phonon scattering and randomly sampled four-phonon processes, after a fit of force constants to given forces (8 atoms, 1,210 three-phonon q-points): 4.2 min on 16 vCPUs (AMD EPYC).", "Together these used 22 vCPU-hours."]}}